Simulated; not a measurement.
{"formula": "TiO(SeO4)", "space_group": "C2/c", "property": "large polarons", "method": {"name": "r²SCAN, by Fröhlich's model and Feynman's solution of it, from the band masses, the Born charges and the vibrations at Γ", "program": "dft", "known_error": "In our tests on six simple semiconductors and halides, the electrons' coupling lay within 20% of the value that follows from measurements in five (listed by Devreese, arXiv:cond-mat/0004497) and was half of it in CuCl (whose measured phonon we took from memory), and holes, edges of d or f bands and compounds of Pb, Bi or Po weren't tested."}, "notes": ["Spin–orbit coupling is left out. Where an edge is made of the levels of Se, other than s levels, it can change that carrier's mass severalfold, and the other values change with the mass.", "Masses are in electron masses, at the polar phonons' energy from each band edge, and α is the Fröhlich coupling. The model leaves out short-range forces, which can trap a carrier whatever its α.", "Here k is in the reciprocal vectors of the cell that is given.", "The remaining notes are on the crystal's structure and ground state.", "In a wide-gap oxide of Ti, V, Nb, Ta, Mo or W, the gap in r²SCAN is typically 0 to 15% below the measured edge of absorption, by our tests."], "caution": "Some of these results are doubtful; see the notes after them.", "structure": {"cell": {"a": 5.321, "b": 14.18, "c": 9.767, "beta": 90.97}, "sites": [["Ti", "4c", 0.25, 0.25, 0], ["Ti", "4e", 0, 0.5926, 0.25], ["Se", "8f", 0.2482, 0.1091, 0.5647], ["O", "8f", 0.0346, 0.1513, 0.9112], ["O", "8f", 0.0477, 0.3041, 0.4055], ["O", "8f", 0.1856, 0.3283, 0.8498], ["O", "8f", 0.2173, 0.4756, 0.3269], ["O", "8f", 0.2361, 0.4303, 0.5938]], "relaxed_in": "r²SCAN", "starting_structure": "a guess, made by putting other elements into another crystal's structure, and relaxing or resizing it with learned potentials"}, "values": {"electron_frohlich_coupling": null, "electron_polaron_binding_meV": null, "electron_polaron_mass_m_e": null, "hole_frohlich_coupling": null, "hole_polaron_binding_meV": null, "hole_polaron_mass_m_e": null, "mean_longitudinal_polar_phonon_meV": null}, "ground_state": {"method": "r²SCAN", "program": "dft", "energy_above_hull_meV_per_atom": 19, "magnetic_order": "none"}, "notes_on_the_results": {"notes": ["A vibration at Γ is imaginary, at 63i cm⁻¹, so the crystal would distort. That vibration's kinetic energy is 79% Ti and 18% O.", "ε∞ is 4.09. What follows is for the undistorted crystal, and leaves out any vibration that stays imaginary with the long wave's own field. By the others, 1/ε∞ − 1/ε₀, as a mean over directions, is 0.273. The longitudinal polar modes that screen most lie between 4 and 121 meV. One mean stands for them only roughly. Of all this, only ε∞ counts as a value.", "Electrons, at the zone-boundary point k = (0, 1, 0): the conductivity mass is 2.5, and α uses ⟨√m⟩² = 3.3. Summed over the polar modes, α is 11.77, and with a mean phonon of 36 meV the length √(ħ/2mω) is 5.7 Å. The polaron is bound by 635 meV, and its mass is 1900. With the band's anisotropy, the coupling is taken to add to the polaron's mass as α = 14.84 would in a round band. By direction and band, the masses run from about 1.2 to 9.4 or more, so one mass stands for them only roughly. The polaron's binding and mass are unsure, since so strongly coupled a carrier may well trap itself and hop, which a large polaron's model doesn't describe. Another valley at the zone-boundary point k = (0.5, 0.5, −0.5), 0.11 eV further from the gap, is left out. None of these numbers for the electrons counts as a value, since the crystal would distort.", "Holes, at a point near k = (0, 0.67, 0): the conductivity mass is 4.3, and α uses ⟨√m⟩² = 5.8. Summed over the polar modes, α is 16.99, and with a mean phonon of 33 meV the length √(ħ/2mω) is 4.4 Å. The polaron is bound by 1110 meV, and its mass is 14000. With the band's anisotropy, the coupling is taken to add to the polaron's mass as α = 20.56 would in a round band. By direction and band, the masses run from about 2.3 to 18 or more, so one mass stands for them only roughly. The polaron's binding and mass are unsure, since so strongly coupled a carrier may well trap itself and hop, which a large polaron's model doesn't describe. None of these numbers for the holes counts as a value, since the crystal would distort, and since in r²SCAN another valley at a point near k = (0.5, 0, 0.33), or a flat stretch of the band, lies within 0.05 eV of their edge, and the model leaves that out.", "The remaining notes are on the crystal's structure and ground state.", "An estimate puts this formula's other structure higher. It rests on a stored DFT result in the DFT code's r²SCAN+rVV10, shifted by a fit to the scale of the DFT code's r²SCAN. Only the shift depends on a structure that a learned potential relaxed."]}, "run_times": {"this_property": ["r²SCAN DFPT Γ-point phonons, permittivity and Born charges with their ground state (28 atoms, 30 k-points, further k-points of its own for the field's response): 3.3 min on 16 vCPUs (Intel Xeon).", "r²SCAN single point with band energies, 8 runs (28 atoms, 30 k-points): from 5 s (bands at 10 k-points) to 22 s (bands at 197 k-points) on 16 vCPUs (AMD EPYC), summing to 86 s.", "r²SCAN single point with band energies (28 atoms, 30 k-points, bands at 1 k-point): 20 s on 4 vCPUs (Intel Xeon).", "Together these used 77 vCPU-minutes."]}}